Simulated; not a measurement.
{"material": "amorphous SiO₂/largely crystalline HfO₂ with an oxide layer of 50% Tc and 50% Y, at 3.6×10¹⁴ cations/cm²", "family": "thinner and thicker dipole layers between amorphous silica and largely crystalline hafnia", "design": {"dopant": "Tc", "codopant": "Y", "share": 50, "cations": 4}, "added_cations_1e14_per_cm2": {"Tc": 1.81, "Y": 1.81}, "method": "Learned potentials made this structure. NEP89 quenched the two films, and PET-MAD relaxed them, and then, with every mass set to 25 u, melted the middle of the stack at 5000 K, held it at 3200 K for 4.5 ps, cooled it to 1400 K in 9 ps and then to 100 K, and relaxed it. r²SCAN at 500 eV (PAW, Γ point, dipole correction) then relaxed it for up to 12 steps, towards 0.12 eV/Å. Atoms tagged 0 stayed where the potentials put them, and those tagged 2 moved as one body. The undoped stacks' and crystalline oxides' values were calculated beforehand in the DFT code, with the same PAW files. A threshold shift is the vacuum step of a blank, which is the same stack with a layer of HfO₂, less this stack's. In trials with Tc alone, at eight cations a cell, no chain of bonds joined the silica to the hafnia in 8 of 11 cells. The shift of such a cell is that of two separate faces with the oxide between them, and not of a bonded gate stack. The blank's layer has as many cations as this one. What HSE06 adds to the blank is taken from a blank with eight. No cell was tested for whether bonds still join the silica to the hafnia.", "check_against_measurements": "At this dose the method failed its check. With La, Al and Y, mean shifts from the blank were 0.165 V off, where predicting no shift gives 0.166, though the three came out in the measured order. From the stack with no layer, which wasn't the check's zero, they were 0.05 V off. The measured values were interpolated or scaled from other doses, and the other elements and quantities are unchecked at this one. No measured shift was compared for Tc. Measured with Y alone, in other stacks: −0.14 V for 0.1 nm of its oxide, and −0.22 V for 0.7 nm (Zheng et al., IEEE Transactions on Electron Devices, 2022).", "limits": "There is no silicon channel, gate metal or fixed charge, and the layer was put at the interface by hand. The potentials have no explicit long-range electrostatics. PET-MAD's energies favour large dipoles more than r²SCAN's do, so it probably exaggerates differences between layers. The slab's free faces can set its gap. The melt's height is fixed by an assumed volume for each oxide, which the added thickness mostly repeats.", "note": "This is one small glass. Its step scatters from glass to glass by 0.6 to 1.2 V, depending on the layer, so only the mean of many is a prediction. A state's shares are as the DFT code divides it among the atoms, and another division would give other shares.", "zero_of_the_shifts": "The blank only adds HfO₂ to HfO₂, which should shift nothing, yet its vacuum step lies 0.21 ± 0.05 V from that of the stack with no layer, for an unknown cause. So the zero of these shifts is unsure by about that much, and those from the blank were mostly more negative than the measured ones.", "threshold_shift_of_all_cells_V": {"mean": -0.266, "standard_error": 0.083, "cells": 114, "mean_from_the_stack_with_no_layer": -0.044}, "r2SCAN": {"vacuum_step_hafnia_less_silica_eV": -1.158, "slab_gap_eV": 1.216, "highest_filled_state_shares": {"O": 0.93, "Si": 0.01, "Hf": 0.05, "Y": 0.01, "Tc": 0.0}, "lowest_empty_state_shares": {"O": 0.48, "Si": 0.0, "Hf": 0.03, "Y": 0.0, "Tc": 0.49}, "threshold_shift_V": 0.465, "largest_force_left_eV_per_angstrom": 0.378, "dopants": {"Tc": {"effective_coordination_number": 4.25, "oxygen_bond_angstrom": 1.763, "share_of_its_oxygens_on_Si": 0.11, "share_of_its_oxygens_on_Hf": 0.56}, "Y": {"effective_coordination_number": 5.01, "oxygen_bond_angstrom": 2.22, "share_of_its_oxygens_on_Si": 0.09, "share_of_its_oxygens_on_Hf": 0.91}}, "Si_O_Si_bridges": 45, "oxygens_on_one_Si": 6, "O_O_bonds": 0}, "structure_from_the_learned_potentials": {"cell_angstrom": [10.5, 10.5, 28.0], "elements": "O Si O O Si O O O O O O O Si Si O O Si Si O O Si O O O O O O Si Si O Si Si O Si Si Si O Si O O O Si Si O O O O O Si Si O O Si Si O O O O O O Si O O O O Si O O O O Si O O O O Hf O O Hf O O O O O O O Hf O O O O O O Hf O O O O Hf O O O Hf Hf O O Hf Hf O O O O O O O O Hf O Hf O Hf Hf O Hf O Hf O Hf O Hf Hf O Hf O O Hf O Hf Hf O O Hf O Hf O Y O Tc O Tc O O Y O O O O O", "tags": "11101010001001110000010010011111101100010101111100010010000101001011001012222211221111222121212211221211112221111112122212222121211121212221121111111111111111", "positions_angstrom": [[1.806, 5.49, 9.75], [1.551, 6.565, 10.962], [10.162, 1.616, 10.68], [10.174, 3.996, 5.065], [6.058, 1.553, 11.59], [6.128, 1.006, 5.543], [5.687, 1.671, 10.011], [4.032, 7.667, 8.166], [0.287, 7.834, 7.381], [8.171, 8.088, 7.73], [5.578, 0.094, 12.13], [9.475, 1.37, 5.456], [5.433, 10.312, 6.437], [2.725, 4.207, 9.272], [10.154, 8.874, 9.591], [9.054, 9.861, 11.559], [9.619, 8.668, 8.13], [2.504, 10.096, 6.699], [2.319, 4.42, 5.443], [2.261, 8.677, 5.896], [0.765, 8.012, 5.836], [7.225, 7.128, 9.907], [1.303, 0.606, 6.326], [10.314, 9.224, 5.226], [7.075, 6.463, 12.869], [5.412, 8.695, 6.119], [7.575, 3.194, 5.367], [1.478, 4.437, 13.154], [4.676, 9.285, 11.713], [3.826, 4.005, 10.424], [6.507, 6.65, 11.317], [8.749, 0.846, 10.857], [9.921, 4.089, 9.706], [4.936, 7.294, 6.862], [4.897, 4.308, 11.586], [0.393, 3.061, 10.489], [6.409, 2.52, 7.669], [6.594, 1.3, 8.73], [6.242, 6.45, 7.309], [1.679, 2.957, 9.458], [8.523, 5.543, 8.289], [10.274, 8.826, 11.166], [10.264, 0.127, 6.11], [8.029, 0.862, 9.387], [0.637, 3.654, 11.973], [3.478, 9.291, 12.839], [6.08, 5.144, 10.827], [5.415, 7.849, 11.618], [9.132, 2.937, 5.773], [0.816, 5.0, 5.697], [6.099, 10.469, 7.92], [2.38, 7.815, 10.285], [6.217, 2.586, 6.044], [9.75, 4.507, 8.162], [1.89, 5.85, 12.384], [9.269, 3.171, 7.377], [0.504, 5.069, 7.295], [4.152, 6.164, 5.986], [0.719, 6.55, 5.133], [4.191, 9.566, 10.19], [3.755, 4.588, 6.216], [2.728, 3.506, 13.537], [2.544, 9.824, 8.291], [3.454, 4.271, 7.78], [0.06, 7.224, 11.361], [7.463, 6.754, 8.302], [5.373, 2.868, 12.257], [7.675, 1.597, 11.824], [3.888, 0.28, 6.296], [4.923, 3.544, 5.718], [3.26, 8.676, 9.213], [9.679, 10.195, 7.573], [6.727, 5.576, 18.455], [3.027, 2.497, 20.915], [0.301, 2.488, 21.11], [4.431, 7.738, 21.405], [3.059, 0.74, 22.866], [8.31, 0.74, 22.867], [0.778, 0.848, 16.74], [8.013, 7.896, 17.439], [0.295, 5.985, 21.114], [8.305, 4.239, 22.881], [1.928, 0.817, 18.331], [9.589, 7.725, 19.36], [1.501, 6.243, 17.056], [6.794, 5.679, 15.666], [9.678, 4.235, 21.406], [3.055, 4.237, 22.876], [0.62, 0.734, 22.925], [3.059, 0.834, 14.01], [3.018, 5.983, 20.918], [9.98, 2.514, 17.1], [8.268, 5.983, 20.92], [8.548, 6.05, 18.721], [8.277, 2.499, 20.92], [0.301, 9.483, 21.106], [0.553, 1.071, 13.393], [3.892, 7.714, 19.284], [1.768, 2.488, 22.498], [8.307, 7.736, 22.871], [2.922, 7.562, 15.277], [5.866, 7.743, 22.935], [3.703, 2.644, 15.058], [8.836, 9.487, 18.52], [5.035, 0.945, 15.292], [9.313, 4.194, 19.269], [4.431, 4.239, 21.405], [7.019, 2.491, 22.502], [5.547, 9.488, 21.113], [9.413, 5.493, 16.871], [6.932, 2.897, 17.627], [0.658, 4.687, 14.566], [1.739, 4.109, 18.306], [4.166, 4.265, 19.302], [4.302, 0.805, 19.259], [0.616, 7.736, 22.93], [5.707, 4.545, 17.101], [5.871, 0.739, 22.928], [9.683, 7.734, 21.402], [5.864, 4.239, 22.934], [4.069, 9.65, 15.028], [4.436, 0.741, 21.401], [3.055, 7.736, 22.873], [7.015, 5.988, 22.505], [5.552, 2.492, 21.112], [8.582, 2.35, 18.665], [5.544, 5.991, 21.119], [3.222, 9.55, 18.758], [3.025, 9.487, 20.917], [3.024, 5.9, 18.667], [0.539, 4.271, 16.554], [9.734, 0.769, 19.313], [1.767, 9.484, 22.498], [9.854, 9.999, 16.9], [8.277, 9.486, 20.918], [2.992, 2.602, 18.772], [0.613, 4.235, 22.932], [9.688, 0.736, 21.4], [7.017, 9.488, 22.5], [4.24, 2.75, 17.185], [4.484, 5.356, 12.723], [1.763, 5.983, 22.502], [5.338, 8.134, 14.654], [5.485, 6.179, 14.21], [7.443, 0.408, 18.378], [5.659, 0.991, 17.42], [1.906, 9.832, 15.673], [1.929, 0.405, 12.686], [2.45, 1.36, 11.431], [1.515, 7.912, 16.179], [1.847, 2.527, 16.013], [0.094, 7.739, 15.235], [8.422, 7.009, 15.627], [4.193, 5.855, 17.183], [4.884, 4.246, 15.134], [4.304, 9.629, 17.085], [1.652, 8.563, 17.879], [1.084, 9.469, 11.906]]}, "structure_after_r2SCAN": {"cell_angstrom": [10.5, 10.5, 28.0], "elements": "O Si O O Si O O O O O O O Si Si O O Si Si O O Si O O O O O O Si Si O Si Si O Si Si Si O Si O O O Si Si O O O O O Si Si O O Si Si O O O O O O Si O O O O Si O O O O Si O O O O Hf O O Hf O O O O O O O Hf O O O O O O Hf O O O O Hf O O O Hf Hf O O Hf Hf O O O O O O O O Hf O Hf O Hf Hf O Hf O Hf O Hf O Hf Hf O Hf O O Hf O Hf Hf O O Hf O Hf O Y O Tc O Tc O O Y O O O O O", "tags": "11101010001001110000010010011111101100010101111100010010000101001011001012222211221111222121212211221211112221111112122212222121211121212221121111111111111111", "positions_angstrom": [[1.843, 5.553, 9.641], [1.583, 6.612, 10.855], [10.184, 1.616, 10.682], [10.174, 3.996, 5.065], [6.106, 1.562, 11.591], [6.128, 1.006, 5.543], [5.702, 1.671, 10.025], [4.032, 7.667, 8.166], [0.287, 7.834, 7.381], [8.171, 8.088, 7.73], [5.65, 0.046, 12.082], [9.475, 1.37, 5.456], [5.433, 10.312, 6.437], [2.775, 4.246, 9.271], [10.217, 8.914, 9.579], [9.029, 9.843, 11.506], [9.619, 8.668, 8.13], [2.504, 10.096, 6.699], [2.319, 4.42, 5.443], [2.261, 8.677, 5.896], [0.765, 8.012, 5.836], [7.31, 7.135, 9.879], [1.303, 0.606, 6.326], [10.314, 9.224, 5.226], [7.396, 6.615, 12.757], [5.412, 8.695, 6.119], [7.575, 3.194, 5.367], [1.773, 4.449, 12.945], [4.799, 9.238, 11.508], [3.912, 4.149, 10.41], [6.673, 6.637, 11.305], [8.771, 0.846, 10.829], [9.983, 4.072, 9.693], [4.936, 7.294, 6.862], [4.98, 4.399, 11.594], [0.462, 3.035, 10.457], [6.409, 2.52, 7.669], [6.594, 1.3, 8.73], [6.242, 6.45, 7.309], [1.777, 2.962, 9.475], [8.523, 5.543, 8.289], [10.291, 8.824, 11.161], [10.264, 0.127, 6.11], [8.037, 0.879, 9.371], [0.804, 3.623, 11.917], [3.579, 9.237, 12.605], [6.266, 5.099, 10.858], [5.538, 7.83, 11.489], [9.132, 2.937, 5.773], [0.816, 5.0, 5.697], [6.099, 10.469, 7.92], [2.385, 7.917, 10.274], [6.217, 2.586, 6.044], [9.75, 4.507, 8.162], [2.044, 5.901, 12.221], [9.269, 3.171, 7.377], [0.504, 5.069, 7.295], [4.152, 6.164, 5.986], [0.719, 6.55, 5.133], [4.332, 9.575, 10.021], [3.755, 4.588, 6.216], [3.115, 3.614, 13.18], [2.544, 9.824, 8.291], [3.454, 4.271, 7.78], [0.075, 7.204, 11.29], [7.463, 6.754, 8.302], [5.408, 2.888, 12.25], [7.713, 1.598, 11.818], [3.888, 0.28, 6.296], [4.923, 3.544, 5.718], [3.282, 8.695, 9.168], [9.679, 10.195, 7.573], [7.385, 5.53, 17.985], [3.844, 2.652, 20.117], [1.118, 2.644, 20.312], [5.248, 7.894, 20.607], [3.876, 0.895, 22.068], [9.128, 0.896, 22.069], [1.22, 0.932, 16.315], [8.464, 8.033, 16.809], [1.112, 6.14, 20.316], [9.122, 4.395, 22.083], [2.565, 0.902, 17.822], [10.324, 7.886, 18.559], [2.069, 6.517, 16.612], [7.224, 5.886, 15.35], [10.495, 4.391, 20.608], [3.872, 4.392, 22.078], [1.438, 0.889, 22.127], [3.514, 0.993, 13.571], [3.836, 6.138, 20.12], [10.498, 2.588, 16.393], [9.086, 6.138, 20.122], [9.14, 6.274, 17.946], [9.095, 2.654, 20.122], [1.119, 9.639, 20.308], [0.938, 1.129, 13.751], [4.587, 7.862, 18.471], [2.586, 2.643, 21.7], [9.125, 7.892, 22.073], [3.405, 7.486, 14.597], [6.684, 7.898, 22.137], [4.332, 2.736, 14.526], [9.418, 9.561, 17.779], [5.735, 1.105, 14.614], [10.145, 4.37, 18.356], [5.248, 4.395, 20.607], [7.837, 2.646, 21.704], [6.365, 9.643, 20.316], [9.912, 5.768, 16.138], [7.626, 2.966, 16.876], [1.081, 4.687, 14.377], [2.411, 4.35, 17.821], [4.948, 4.434, 18.436], [5.018, 0.926, 18.511], [1.434, 7.892, 22.132], [6.313, 4.538, 16.675], [6.688, 0.895, 22.13], [10.5, 7.89, 20.604], [6.681, 4.395, 22.136], [4.746, 9.864, 14.421], [5.254, 0.897, 20.604], [3.873, 7.891, 22.075], [7.832, 6.144, 21.708], [6.369, 2.647, 20.314], [9.198, 2.456, 17.983], [6.362, 6.146, 20.321], [3.826, 9.722, 18.05], [3.843, 9.642, 20.119], [3.734, 6.057, 17.958], [0.932, 4.411, 16.32], [10.539, 0.891, 18.402], [2.585, 9.639, 21.7], [10.31, 10.082, 16.095], [9.095, 9.642, 20.12], [3.568, 2.684, 17.955], [1.431, 4.39, 22.134], [10.505, 0.891, 20.602], [7.835, 9.643, 21.702], [4.988, 2.767, 16.562], [4.685, 5.575, 12.656], [2.581, 6.139, 21.704], [5.989, 8.366, 14.303], [5.58, 6.342, 14.255], [8.102, 0.593, 17.868], [6.378, 1.056, 16.74], [2.405, 9.824, 14.965], [2.064, 0.281, 12.785], [2.243, 1.051, 11.331], [2.059, 8.013, 15.524], [2.572, 2.587, 15.831], [0.602, 7.732, 14.69], [8.72, 7.176, 14.789], [4.754, 6.016, 16.284], [5.606, 4.216, 14.649], [4.887, 9.841, 16.393], [2.183, 8.873, 17.164], [0.937, 9.424, 12.172]]}, "run_times": ["melt and quench of 2 cells with the learned potential PET-MAD, 64 runs (158 atoms): 2,080 to 5,128 s each on 4 vCPUs (AMD EPYC, Intel Xeon).", "r²SCAN relaxation, 128 runs (158 atoms): 125 to 677 s each on 16 vCPUs (AMD EPYC, Intel Xeon).", "HSE06 single point, 3 runs (158 atoms): 720 to 1,061 s each on 16 vCPUs (AMD EPYC)."]}